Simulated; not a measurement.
{"material": "amorphous SiO₂/largely crystalline HfO₂ with an oxide layer of Cs", "family": "dipole layers between amorphous silica and largely crystalline hafnia", "design": {"dopant": "Cs", "codopant": null, "share": 50}, "added_cations_1e14_per_cm2": {"Cs": 7.26}, "method": "Learned potentials made this structure. NEP89 quenched the two films, and PET-MAD relaxed them, and then, with every mass set to 25 u, melted the middle of the stack at 5000 K, held it at 3200 K for 4.5 ps, cooled it to 1400 K in 9 ps and then to 100 K, and relaxed it. r²SCAN at 500 eV (PAW, Γ point, dipole correction) then relaxed it for up to 12 steps, towards 0.12 eV/Å. Atoms tagged 0 stayed where the potentials put them, and those tagged 2 moved as one body. The undoped stacks' and crystalline oxides' values were calculated beforehand in the DFT code, with the same PAW files. A threshold shift is the vacuum step of a blank, which is the same stack with a layer of HfO₂, less this stack's.", "check_against_measurements": "This method missed its check: for six elements, differences between mean shifts were 0.32 V off, where 0.25 was allowed and predicting no change gives 0.44. That supports a large change's direction, and not its size. The other quantities are unchecked. No measured shift was compared for Cs.", "limits": "There is no silicon channel, gate metal or fixed charge, and the layer was put at the interface by hand. The potentials have no explicit long-range electrostatics. PET-MAD's energies favour large dipoles more than r²SCAN's do, so it probably exaggerates differences between layers. The slab's free faces can set its gap. The melt's height is fixed by an assumed volume for each oxide, which the added thickness mostly repeats.", "note": "This is one small glass. Its step scatters from glass to glass by 0.6 to 1.2 V, depending on the layer, so only the mean of many is a prediction. A state's shares are as the DFT code divides it among the atoms, and another division would give other shares.", "zero_of_the_shifts": "The blank only adds HfO₂ to HfO₂, which should shift nothing, yet its vacuum step lies 0.26 ± 0.05 V from that of the stack with no layer, for an unknown cause. So the zero of these shifts is unsure by about that much, and those from the blank were mostly more negative than the measured ones.", "threshold_shift_of_all_cells_V": {"mean": -2.41, "standard_error": 0.131, "cells": 118, "mean_from_the_stack_with_no_layer": -2.133}, "r2SCAN": {"vacuum_step_hafnia_less_silica_eV": -0.06, "slab_gap_eV": 4.109, "highest_filled_state_shares": {"O": 0.94, "Si": 0.0, "Hf": 0.06, "Cs": 0.0}, "lowest_empty_state_shares": {"O": 0.66, "Si": 0.2, "Hf": 0.02, "Cs": 0.12}, "threshold_shift_V": -0.687, "largest_force_left_eV_per_angstrom": 0.394, "dopants": {"Cs": {"effective_coordination_number": 5.44, "oxygen_bond_angstrom": 3.071, "share_of_its_oxygens_on_Si": 0.6, "share_of_its_oxygens_on_Hf": 0.4}}, "Si_O_Si_bridges": 46, "oxygens_on_one_Si": 4, "O_O_bonds": 0}, "structure_from_the_learned_potentials": {"cell_angstrom": [10.5, 10.5, 30.0], "elements": "O Si Si O Si Si O O O O O O O O Si Si O Si O O Si O Si O O O O O O O O O Si Si Si Si O Si O O O O O O O O O Si Si Si O O Si O Si Si Si O O Si O Si O O O O O O O O Si O O O O Hf O Hf Hf O O Hf O O Hf O O O O O O O O O Hf O O O O Hf Hf O Hf Hf Hf O O Hf O Hf O O Hf Hf Hf O Hf O Hf Hf O Hf O O O O O O O O O O O O Hf O O Hf O O Hf Hf O O Cs Cs O Cs Cs Cs Cs O O Cs O Cs", "tags": "001111010100100111101010100001111000001110011111100001000101111000001001212112212111211222221112121212211222212222211212111111122121111222211212111111111111", "positions_angstrom": [[3.792, 8.636, 7.484], [7.759, 6.128, 5.751], [9.712, 1.078, 9.229], [4.926, 9.518, 12.1], [0.058, 8.716, 8.776], [1.012, 8.611, 11.718], [2.529, 9.743, 5.555], [4.079, 5.467, 9.708], [0.84, 8.974, 7.358], [9.675, 7.33, 8.847], [9.82, 1.981, 7.886], [0.315, 0.647, 5.866], [1.036, 8.64, 10.052], [5.934, 2.507, 5.46], [5.158, 8.145, 8.225], [4.75, 0.205, 11.024], [7.854, 3.566, 11.655], [3.18, 1.186, 8.923], [4.527, 1.602, 11.822], [5.305, 6.587, 7.843], [0.642, 1.171, 11.761], [7.894, 6.068, 7.362], [5.087, 6.44, 10.583], [7.062, 10.428, 5.415], [6.429, 3.109, 9.495], [6.581, 5.103, 5.303], [7.075, 1.338, 7.613], [5.059, 8.904, 5.177], [7.426, 7.683, 5.342], [5.238, 7.949, 9.844], [4.215, 8.174, 14.333], [6.058, 0.452, 10.052], [7.324, 4.237, 10.277], [0.003, 4.905, 5.89], [1.467, 10.311, 6.64], [2.9, 5.617, 5.684], [6.392, 8.9, 7.483], [5.436, 4.038, 5.768], [3.436, 4.045, 12.143], [4.661, 6.857, 12.069], [8.514, 1.503, 10.227], [0.161, 3.307, 5.736], [8.515, 2.015, 5.564], [6.484, 5.6, 10.637], [0.033, 7.536, 12.307], [0.564, 1.248, 10.12], [2.97, 2.523, 9.862], [8.344, 1.98, 11.838], [6.092, 1.612, 8.871], [7.073, 1.446, 5.994], [10.377, 5.223, 7.489], [4.625, 1.343, 8.192], [3.629, 8.592, 5.848], [8.656, 4.844, 9.499], [6.535, 8.962, 5.844], [9.963, 1.967, 6.266], [4.356, 5.309, 8.108], [0.516, 10.121, 12.21], [9.2, 5.596, 5.169], [3.268, 2.625, 11.53], [3.452, 10.483, 10.025], [4.056, 8.256, 12.78], [9.528, 9.981, 8.912], [1.372, 5.433, 5.216], [4.016, 4.548, 5.097], [2.956, 5.472, 7.309], [5.168, 4.098, 7.383], [2.117, 0.875, 7.713], [9.918, 2.054, 12.352], [3.246, 7.139, 5.276], [9.157, 5.873, 8.342], [7.46, 1.083, 12.752], [4.294, 7.481, 24.903], [2.715, 3.021, 18.854], [0.796, 10.295, 24.858], [5.845, 0.226, 20.67], [2.261, 8.801, 19.068], [0.796, 3.675, 23.368], [4.296, 8.927, 23.381], [6.556, 7.027, 20.174], [6.048, 5.09, 22.887], [2.878, 5.436, 20.787], [9.335, 4.251, 19.026], [9.221, 1.551, 19.209], [4.295, 3.674, 23.37], [4.158, 5.315, 19.195], [9.064, 4.973, 16.014], [6.048, 10.34, 22.897], [0.795, 5.04, 24.843], [7.793, 10.294, 24.858], [7.798, 5.041, 24.843], [2.546, 5.089, 22.887], [7.853, 4.159, 21.231], [1.083, 6.255, 20.406], [2.412, 2.376, 20.648], [7.793, 2.237, 24.899], [6.516, 4.368, 18.974], [7.793, 7.481, 24.902], [7.618, 1.318, 21.121], [6.045, 6.336, 24.473], [7.688, 8.348, 19.323], [4.294, 2.235, 24.901], [0.796, 8.928, 23.384], [9.799, 5.127, 20.759], [9.017, 5.85, 17.675], [2.546, 2.56, 23.086], [9.546, 7.814, 23.092], [7.796, 8.928, 23.382], [9.544, 10.34, 22.902], [5.842, 5.407, 20.705], [6.045, 7.814, 23.09], [2.545, 10.341, 22.899], [9.545, 6.335, 24.473], [9.544, 1.093, 24.482], [2.545, 6.336, 24.473], [7.765, 7.394, 17.514], [0.49, 7.908, 19.339], [0.796, 2.237, 24.898], [9.462, 0.205, 20.697], [6.045, 1.089, 24.48], [6.246, 9.695, 19.056], [7.719, 2.763, 19.682], [4.727, 3.51, 16.505], [3.823, 0.963, 20.549], [0.725, 8.958, 21.266], [5.898, 1.911, 19.217], [0.947, 3.808, 21.231], [9.544, 2.562, 23.088], [4.3, 10.293, 24.855], [9.178, 6.81, 19.905], [4.296, 5.04, 24.844], [4.408, 9.188, 21.29], [0.216, 6.9, 17.617], [9.565, 9.362, 19.129], [2.581, 9.802, 20.752], [9.546, 5.089, 22.886], [6.044, 2.561, 23.087], [7.794, 3.676, 23.369], [2.546, 7.815, 23.091], [4.266, 6.48, 21.474], [4.707, 3.464, 18.387], [2.545, 1.091, 24.481], [7.896, 9.296, 21.202], [0.796, 7.481, 24.902], [5.368, 0.83, 14.806], [6.72, 4.703, 14.486], [2.004, 1.838, 12.25], [2.825, 5.198, 14.695], [9.941, 8.274, 15.129], [0.336, 2.532, 17.075], [1.101, 5.163, 10.738], [1.082, 0.896, 20.609], [4.054, 3.706, 21.249], [7.888, 8.825, 11.471], [2.549, 8.395, 12.185], [4.55, 7.762, 17.446]]}, "structure_after_r2SCAN": {"cell_angstrom": [10.5, 10.5, 30.0], "elements": "O Si Si O Si Si O O O O O O O O Si Si O Si O O Si O Si O O O O O O O O O Si Si Si Si O Si O O O O O O O O O Si Si Si O O Si O Si Si Si O O Si O Si O O O O O O O O Si O O O O Hf O Hf Hf O O Hf O O Hf O O O O O O O O O Hf O O O O Hf Hf O Hf Hf Hf O O Hf O Hf O O Hf Hf Hf O Hf O Hf Hf O Hf O O O O O O O O O O O O Hf O O Hf O O Hf Hf O O Cs Cs O Cs Cs Cs Cs O O Cs O Cs", "tags": "001111010100100111101010100001111000001110011111100001000101111000001001212112212111211222221112121212211222212222211212111111122121111222211212111111111111", "positions_angstrom": [[3.792, 8.636, 7.484], [7.759, 6.128, 5.751], [9.714, 1.068, 9.212], [4.848, 9.586, 12.056], [0.039, 8.717, 8.759], [1.046, 8.655, 11.665], [2.529, 9.743, 5.555], [4.09, 5.458, 9.699], [0.84, 8.974, 7.358], [9.658, 7.339, 8.84], [9.82, 1.981, 7.886], [0.315, 0.647, 5.866], [1.027, 8.709, 10.017], [5.934, 2.507, 5.46], [5.158, 8.145, 8.225], [4.707, 0.298, 11.014], [7.881, 3.529, 11.629], [3.167, 1.245, 8.912], [4.496, 1.713, 11.772], [5.305, 6.587, 7.843], [0.717, 1.233, 11.708], [7.894, 6.068, 7.362], [5.078, 6.414, 10.583], [7.062, 10.428, 5.415], [6.44, 3.115, 9.474], [6.581, 5.103, 5.303], [7.075, 1.338, 7.613], [5.059, 8.904, 5.177], [7.426, 7.683, 5.342], [5.223, 7.934, 9.838], [4.158, 8.277, 14.249], [6.038, 0.484, 10.059], [7.328, 4.228, 10.266], [0.003, 4.905, 5.89], [1.467, 10.311, 6.64], [2.9, 5.617, 5.684], [6.392, 8.9, 7.483], [5.436, 4.038, 5.768], [3.473, 4.217, 12.061], [4.785, 6.906, 12.083], [8.513, 1.482, 10.203], [0.161, 3.307, 5.736], [8.515, 2.015, 5.564], [6.49, 5.582, 10.642], [-0.1, 7.771, 12.277], [0.572, 1.244, 10.083], [2.98, 2.611, 9.796], [8.356, 1.933, 11.807], [6.087, 1.62, 8.864], [7.073, 1.446, 5.994], [10.377, 5.223, 7.489], [4.625, 1.343, 8.192], [3.629, 8.592, 5.848], [8.66, 4.851, 9.509], [6.535, 8.962, 5.844], [9.963, 1.967, 6.266], [4.356, 5.309, 8.108], [0.823, 10.21, 12.218], [9.2, 5.596, 5.169], [3.284, 2.803, 11.453], [3.407, 10.557, 10.029], [4.045, 8.275, 12.696], [9.508, 9.984, 8.87], [1.372, 5.433, 5.216], [4.016, 4.548, 5.097], [2.956, 5.472, 7.309], [5.168, 4.098, 7.383], [2.117, 0.875, 7.713], [9.925, 1.995, 12.33], [3.246, 7.139, 5.276], [9.157, 5.873, 8.342], [7.49, 1.016, 12.71], [4.848, 7.535, 23.943], [3.166, 3.078, 17.967], [1.35, 10.349, 23.898], [6.421, 0.256, 19.714], [2.786, 8.93, 18.093], [1.35, 3.729, 22.408], [4.85, 8.981, 22.421], [7.122, 7.041, 19.228], [6.602, 5.144, 21.926], [3.405, 5.474, 19.847], [9.883, 4.316, 18.052], [9.766, 1.583, 18.213], [4.849, 3.728, 22.41], [4.676, 5.338, 18.247], [9.705, 4.945, 15.057], [6.602, 10.394, 21.936], [1.349, 5.095, 23.883], [8.347, 10.348, 23.898], [8.352, 5.096, 23.883], [3.1, 5.143, 21.927], [8.427, 4.199, 20.271], [1.641, 6.298, 19.408], [2.924, 2.414, 19.753], [8.347, 2.291, 23.939], [7.018, 4.37, 18.063], [8.347, 7.536, 23.942], [8.211, 1.366, 20.176], [6.598, 6.391, 23.513], [8.261, 8.355, 18.388], [4.847, 2.289, 23.941], [1.35, 8.982, 22.423], [10.346, 5.177, 19.796], [9.662, 5.896, 16.674], [3.1, 2.614, 22.126], [10.1, 7.868, 22.132], [8.349, 8.982, 22.422], [10.098, 10.395, 21.942], [6.373, 5.437, 19.777], [6.598, 7.868, 22.13], [3.099, 10.395, 21.939], [10.099, 6.389, 23.513], [10.098, 1.147, 23.522], [3.099, 6.39, 23.513], [8.342, 7.397, 16.551], [1.062, 7.973, 18.393], [1.349, 2.291, 23.938], [10.011, 0.245, 19.734], [6.599, 1.143, 23.52], [6.85, 9.739, 18.09], [8.28, 2.8, 18.724], [5.135, 3.438, 15.725], [4.354, 1.02, 19.547], [1.278, 8.995, 20.299], [6.468, 1.901, 18.309], [1.482, 3.873, 20.284], [10.098, 2.616, 22.128], [4.853, 10.347, 23.895], [9.755, 6.866, 18.934], [4.85, 5.094, 23.884], [4.964, 9.249, 20.307], [0.811, 7.002, 16.632], [10.113, 9.407, 18.145], [3.131, 9.866, 19.8], [10.1, 5.143, 21.926], [6.597, 2.615, 22.127], [8.348, 3.73, 22.409], [3.1, 7.869, 22.131], [4.809, 6.527, 20.504], [5.192, 3.438, 17.586], [3.099, 1.146, 23.521], [8.444, 9.333, 20.236], [1.349, 7.535, 23.942], [5.556, 0.715, 14.782], [6.864, 4.956, 14.101], [1.975, 2.085, 12.182], [2.983, 5.483, 14.741], [9.996, 9.229, 14.902], [0.913, 2.487, 16.111], [0.242, 4.885, 12.174], [1.596, 0.944, 19.688], [4.612, 3.741, 20.281], [7.81, 8.813, 11.37], [2.554, 8.21, 12.059], [5.1, 7.801, 16.828]]}, "run_times": ["melt and quench of 2 cells with the learned potential PET-MAD, 64 runs (156 atoms): 2,062 to 5,764 s each on 4 vCPUs (AMD EPYC, Intel Xeon).", "r²SCAN relaxation, 125 runs (156 atoms): 145 to 1,074 s each on 16 vCPUs (AMD EPYC, Intel Xeon).", "HSE06 single point, 4 runs (156 atoms): 440 to 993 s each on 16 vCPUs (AMD EPYC, Intel Xeon)."]}